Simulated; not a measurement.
{"formula": "AgNiSbS3", "space_group": "P2_12_12_1", "property": "Bader charges", "method": {"name": "r²SCAN, with Bader's analysis of the density", "program": "our DFT code", "known_error": "In our tests on over 100 crystals, our DFT code's and VASP's mean charges of an element differed by 0.01 e in the median, and by about 0.3 e at most, in perchlorates, where our DFT code's match a calculation with all the electrons."}, "notes": ["Sites are numbered by element in the order of the structure's list, and are given only where an element's atoms differ by 0.05 e or more.", "A Bader charge is not an oxidation state: in a salt it's usually smaller, and in an alloy it also counts how the atoms share the space.", "Our own script averages the atoms' charges, and gives any maximum of the density on a bond between two like atoms of a non-metal or metalloid to those atoms.", "The values leave out spin–orbit coupling.", "The remaining notes are on the crystal's structure and ground state.", "r²SCAN puts Cu's and Ag's filled d levels too high, so such a compound's gap is typically 0.6 to 1.1 eV too narrow, and can close."], "values": {"mean_charges_e": {"Ag": 0.44, "Ni": 0.56, "Sb": 1.18, "S": -0.73}, "charges_of_unlike_sites_e": {"S1": -0.77, "S2": -0.69, "S3": -0.72}, "mean_basin_volumes_Å3": {"Ag": 20.6, "Ni": 13.4, "Sb": 24.7, "S": 23.0}}, "structure": {"cell": {"a": 5.075, "b": 7.727, "c": 13.024}, "sites": [["Ag", "4a", 0.0277, 0.1283, 0.4399], ["Ni", "4a", 0.018, 0.6125, 0.7445], ["Sb", "4a", -0.0054, 0.1524, 0.1333], ["S", "4a", 0.1638, 0.1246, 0.911], ["S", "4a", 0.1952, 0.3563, 0.7097], ["S", "4a", 0.2126, 0.6047, 0.8942]], "relaxed_in": "r²SCAN", "starting_structure": "a calculated one from the Open Quantum Materials Database"}, "ground_state": {"method": "r²SCAN", "program": "our DFT code", "energy_above_hull_meV_per_atom": 33, "magnetic_order": "none"}, "run_times": {"this_property": ["Our DFT code, r²SCAN single point with Bader charges (24 atoms, 80 k-points): 34 s on 16 vCPUs (AMD EPYC)."]}}